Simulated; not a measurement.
{"formula": "C13H13N3O4", "space_group": "Pc", "property": "refractive index and optical absorption", "method": {"name": "r²SCAN+rVV10 by independent particles, moved to HSE06's gap, without excitons, local fields, phonons or spin–orbit coupling", "program": "dft", "known_error": "In our tests on three crystals of molecules or rare-gas atoms the refractive index was 6 to 9% too high, partly because their relaxed cells are denser than the measured ones."}, "notes": ["Local fields, which are strong in a molecule or a molecular ion, would lower the index most along its bonds, and can halve the birefringence, though they hardly changed a carbonate's.", "The onsets rest on HSE06's gap, which is too narrow in such crystals, and leave out excitons, which lower a real edge and so take back much of that error, or reverse it. In our two tests, that gap lay 0.3 and 0.4 eV above the measured edge of absorption.", "Coordinates of k are in the reciprocal axes of the conventional cell."], "caution": "Some of these results are doubtful; see the notes after them.", "values": {"refractive_index_at_long_wavelengths": 1.81, "electronic_permittivity": 3.28, "refractive_index_at_589_nm": 1.88, "refractive_index_at_589_nm_by_polarisation": {"along b": 1.64, "at 12° from a": 1.96, "at 37° from c": 2.01}, "birefringence_at_long_wavelengths": 0.333, "birefringence_at_589_nm": 0.375, "abbe_number": 14, "onset_of_direct_absorption_at_1_per_μm_eV": 2.85, "onset_above_band_gap_eV": 0.08, "onset_of_direct_absorption_at_10_per_μm_eV": 3.95, "direct_absorption_at_589_nm_per_μm": 0, "efficiency_of_an_ideal_solar_cell_0.5_μm_thick_by_direct_absorption_percent": 2.6}, "structure": {"cell": {"a": 13.821, "b": 3.764, "c": 12.652, "beta": 115.55}, "sites": [["C", "2a", 0, 0.0038, 0], ["C", "2a", 0.0946, 0.1211, 0.1082], ["C", "2a", 0.1011, 0.0571, 0.2213], ["C", "2a", 0.1792, 0.2986, 0.1039], ["C", "2a", 0.1876, 0.168, 0.3201], ["C", "2a", 0.2725, 0.3532, 0.3107], ["C", "2a", 0.4739, 0.1068, 0.72], ["C", "2a", 0.5655, 0.0581, 0.2024], ["C", "2a", 0.5663, 0.0638, 0.0926], ["C", "2a", 0.6519, 0.2019, 0.299], ["C", "2a", 0.6521, 0.2095, 0.0786], ["C", "2a", 0.7401, 0.3371, 0.2877], ["C", "2a", 0.7386, 0.3373, 0.1771], ["H", "2a", 0.0084, 0.0758, 0.921], ["H", "2a", 0.0362, 0.0847, 0.7292], ["H", "2a", 0.1832, 0.3653, 0.0225], ["H", "2a", 0.1935, 0.1184, 0.4071], ["H", "2a", 0.3243, 0.4528, 0.6872], ["H", "2a", 0.3715, 0.4095, 0.485], ["H", "2a", 0.4128, 0.3818, 0.8845], ["H", "2a", 0.5, 0.0459, 0.5171], ["H", "2a", 0.6492, 0.207, 0.3831], ["H", "2a", 0.6517, 0.2219, -0.0069], ["H", "2a", 0.8078, 0.4454, 0.3619], ["H", "2a", 0.9262, 0.124, 0.9952], ["H", "2a", 0.989, 0.283, 0.5], ["O", "2a", 0.3976, 0.2469, 0.632], ["O", "2a", 0.4798, 0.0989, 0.8213], ["O", "2a", 0.8215, 0.459, 0.5646], ["O", "2a", 0.9127, 0.4588, 0.7532], ["N", "2a", 0.2644, 0.4079, 0.2015], ["N", "2a", 0.3569, 0.4823, 0.4016], ["N", "2a", 0.8303, 0.4826, 0.164]], "relaxed_in": "r²SCAN+rVV10", "starting_structure": "a measured one from the Crystallography Open Database"}, "ground_state": {"method": "r²SCAN+rVV10", "program": "dft", "energy_above_hull_meV_per_atom": 269, "magnetic_order": "none"}, "notes_on_the_results": {"notes": ["Every transition is moved up by 0.87 eV, which makes the least direct gap 2.84 eV, as in HSE06. The band gap in HSE06 is 2.78 eV, and without phonons nothing is absorbed between the two.", "The transition across r²SCAN+rVV10's least direct gap, at the zone-boundary point k = (0, 0.5, 0), is forbidden or nearly so: its Kane energy 2|p|²/m is under 0.01 eV. The first transition at that point whose mean Kane energy is 1 eV or more lies 2.70 eV higher.", "Some polarisation reaches 1 per μm at 2.84 eV, but from 3.00 to 3.62 eV none does, and only at 3.76 eV do they all. The first polarisation lies nearly perpendicular to the bc plane and the last at 20° from c, 74° apart. In between, the strongest absorption falls back to 0.00 per μm, at 3.16 eV.", "Up to 10 eV, the mean ε₂, smoothed by 0.1 eV, has 5 peaks, of which the lowest in energy and the most prominent are 5.7 at 4.3 eV, 4.8 at 5.5 eV, 5.0 at 6.4 eV and 1.6 at 8.5 eV.", "Sunlight (AM1.5G) offers 3.3 mA/cm² above the band gap of 2.78 eV, of which a film 500 nm thick on a mirror, with no reflection at its front, absorbs 1.1 by direct transitions. With only the radiative loss of a perfect absorber with that gap, a film's efficiency would be 2.6%.", "A weaker band lies below the main absorption, and the onset at 1 per μm may be either's.", "The remaining notes are on the crystal's structure and ground state.", "Its volume ends 6% smaller and its cell's b ends 6% shorter than in the measured structure from which it began. The calculation leaves out thermal and zero-point expansion.", "In our tests on crystals of molecules, so narrow a gap in r²SCAN+rVV10 was typically 25 to 40% narrower than HSE06's, which may itself be too narrow."]}, "run_times": {"this_property": ["HSE06 single point with band energies (66 atoms, 18 k-points, bands at 7 k-points): 85 s on 32 vCPUs (Intel Xeon).", "r²SCAN+rVV10 single point with independent-particle optics (66 atoms, 32 k-points, 254 bands, k·p interpolation between the k-points): 1.8 min on 16 vCPUs (Intel Xeon).", "r²SCAN+rVV10 single point with independent-particle optics (66 atoms, 32 k-points, 1 k-point for the optics, 84 empty bands): 30 s on 16 vCPUs (AMD EPYC).", "Together these used 82 vCPU-minutes."]}}